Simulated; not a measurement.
{"formula": "CaPdAl", "space_group": "Pbcm", "property": "surface energy and work function", "of": {"face": "(0 0 1)", "terminations": ["Al, with CaPd at 1.39 Å beneath it as cut", "CaPd, with Al at 1.39 Å beneath it as cut"]}, "method": {"name": "r²SCAN on a slab", "program": "dft", "known_error": "In our r²SCAN tests, work functions were 0.2 eV too low on average and up to 0.7 (37 faces of 16 crystals), and five elements' mean surface energies within 21% of measurement; compounds' are untested."}, "notes": ["The surface stress is rough: in our test on one face of a metal, it went from 0.8 to 1.9 N/m with the mesh and the thickness.", "The cut breaks 13.4 Ca–Al (3.23 to 3.55 Å), 8.9 Ca–Ca (3.56 to 3.66 Å), 8.9 Ca–Pd (3.15 Å), 8.9 Pd–Al (2.57 to 2.62 Å) and 4.5 Al–Al (2.79 Å) bonds per nm², for the two new faces together.", "The slab's two sides differ, so its energy and stress are their means, and any pair of numbers is in the order of the terminations.", "The slab is bare and stoichiometric. A learned potential (PET-OMat) chose its cut and starting positions, from which r²SCAN relaxed it, with its middle held. A reconstruction may have been missed, and no other thickness was tried."], "values": {"mean_surface_energy_J_per_m2": 1.13, "work_function_eV": [3.92, 2.96], "mean_tensile_surface_stress_averaged_over_directions_N_per_m": 0.8, "outer_atoms_move_out_from_slab_middle_A": [{"Al": -0.14}, {"Ca": 0.14, "Pd": -0.28}]}, "structure": {"cell": {"a": 5.707, "b": 7.859, "c": 5.579}, "sites": [["Ca", "4d", 0.137, 0.0993, 0.25], ["Pd", "4d", 0.3729, 0.476, 0.25], ["Al", "4c", 0.6044, 0.25, 0]], "relaxed_in": "r²SCAN", "starting_structure": "a calculated one from the Materials Project", "slab": {"atoms": 24, "thickness_A": 11.2, "surface_cell": {"a": 5.71, "b": 7.86, "gamma": 90.0}}}, "ground_state": {"method": "r²SCAN", "program": "dft", "energy_above_hull_meV_per_atom": 0, "magnetic_order": "none"}, "notes_on_the_results": {"notes": ["Another cut of this face gives 1.09 J/m²."]}, "run_times": {"this_property": ["The learned potential PET-OMat, first guess at the structure, which DFT may not use (12 atoms): 7 s on 4 vCPUs (AMD EPYC).", "The learned potential PET-OMat, screening and relaxations of candidate slabs, 3 runs (at most 112 atoms): from 35 s (1 face) to 3.2 min (12 faces) on 16 vCPUs (AMD EPYC), summing to 4.5 min.", "r²SCAN relaxation in a fixed cell, 5 runs (cell with vacuum): from 22 s (24 atoms, 35 k-points, 4 steps) to 1.9 min (48 atoms, 28 k-points, 4 steps) on 16 vCPUs (AMD EPYC), summing to 5.3 min.", "r²SCAN single point, 2 runs: 40 s (12 atoms, 840 k-points) and 1.9 min (24 atoms, 70 k-points, cell with vacuum) on 4 vCPUs.", "r²SCAN single point, 8 runs: from 17 s (12 atoms, 840 k-points) to 1.8 min (48 atoms, 50 k-points, cell with vacuum) on 16 vCPUs (AMD EPYC), summing to 6.1 min.", "Together these used 4.4 vCPU-hours.", "These runs were for 5 cuts of its faces together."]}}